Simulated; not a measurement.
{"formula": "Sr2AuAl4Si3", "space_group": "P-4m2", "property": "Bader charges", "method": {"name": "r²SCAN, with Bader's analysis of the density", "program": "our DFT code", "known_error": "In our tests on over 100 crystals, our DFT code's and VASP's mean charges of an element differed by 0.01 e in the median, and by about 0.3 e at most, in perchlorates, where our DFT code's match a calculation with all the electrons."}, "notes": ["Sites are numbered by element in the order of the structure's list, and are given only where an element's atoms differ by 0.05 e or more.", "A Bader charge is not an oxidation state: in a salt it's usually smaller, and in an alloy it also counts how the atoms share the space.", "Our own script averages the atoms' charges, and gives any maximum of the density on a bond between two like atoms of a non-metal or metalloid to those atoms.", "Electrons between the atoms, as in an electride, count as an atom's unless the density has a maximum there.", "The values leave out spin–orbit coupling."], "structure": {"cell": {"a": 4.496, "c": 10.246}, "sites": [["Sr", "2g", 0, 0.5, 0.2428], ["Au", "1a", 0, 0, 0], ["Al", "1c", 0.5, 0.5, 0.5], ["Al", "1d", 0, 0, 0.5], ["Al", "2g", 0, 0.5, 0.8767], ["Si", "1b", 0.5, 0.5, 0], ["Si", "2g", 0, 0.5, 0.6256]], "relaxed_in": "r²SCAN", "starting_structure": "a calculated one from the Alexandria database"}, "values": {"mean_charges_e": {"Sr": 1.37, "Au": -2.18, "Al": 1.49, "Si": -2.18}, "charges_of_unlike_sites_e": {"Al1": 1.37, "Al2": 1.38, "Al3": 1.61, "Si1": -1.58, "Si2": -2.47}, "mean_basin_volumes_Å3": {"Sr": 18.8, "Au": 31.5, "Al": 10.4, "Si": 32.1}}, "ground_state": {"method": "r²SCAN", "program": "our DFT code", "energy_above_hull_meV_per_atom": 111, "magnetic_order": "none"}, "run_times": {"this_property": ["Our DFT code, r²SCAN single point with Bader charges (10 atoms, 432 k-points): 69 s on 4 vCPUs (Intel Xeon)."]}}